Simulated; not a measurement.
{"step": "CCHCH2CHCCH2CH2CO* → CCHCH2CHCCHCH2CO* + H*", "face": "Pt(111)", "about": "Part of a network of reactions for the thermal atomic layer deposition of Pt on itself. The slab was cut from the crystal at rev-vdW-DF2's lattice (a = 3.954 Å), and is 6.8 Å thick, with its lowest 50% of atoms held. In rev-vdW-DF2's tests of this slab with Cl, CO and an adatom, a finer k-mesh than the energies' moved an energy of adsorption by up to 0.02 eV (1.5%), a wider cell (where the site was the same) by 0.03 eV (1.7%), and more held layers by 0.04 eV (2.7%), where the percentages are of those energies' mean size.", "method": "Plane-wave PAW DFT in our DFT code. rev-vdW-DF2 made the structures and vibrations, from starts that learned potentials proposed, and r²SCAN+rVV10, optB88-vdW and RPBE are single points on those structures. optB88-vdW is close kin to rev-vdW-DF2, so their agreement shows little, and RPBE has no dispersion, so it binds large fragments too weakly. A star marks what is adsorbed. Each fragment is alone in its cell on a clean face, where a film that grows is crowded and rough. Energies are electronic, with no zero-point energy unless they say so. The slab is Pt76, with its lowest 38 atoms held, in a cell of 1.29 nm² by 25 Å, with a dipole correction. Its k-mesh is 2×2 shifted for structures and 3×3 shifted for energies, which are extrapolated from a Gaussian smearing of 0.2 eV. Each energy had a search for lower electronic states. rev-vdW-DF2's also tested for a magnet, and the other methods have spin only where it found one. Wavenumbers are with the slab held still, so by the reduced mass the stretch of a bond to one of its atoms is too low, by up to about half where that atom is much the lighter. Reactants and products are each at their lowest found, and apart, from runs that aren't among those timed here. Atoms count as bonded within 1.22 times the sum of their covalent radii plus 0.1 Å, and hollows of different stacking aren't told apart.", "search": "The learned potential PET-MAD began 18 scans and 40 guesses with the bonds half made, and refined the lowest, which it also tried at 24 other places. Another learned potential climbed from 32 copies of the lowest tops. DFT tried 2 of the lowest paths, and a lower one may exist. Moves between sites and conformers are taken to be faster than the step. One calculator jumped between all these structures, which is the likely cause of any warning on its trajectory's energy.", "known_errors": ["Against 15 barriers of small molecules on Ru, Rh, Ir and NiAl, derived from measurements (three are those of functionals that match molecular beams, one of them RPBE), the mean absolute error was 0.41 eV (46% of the mean size) in rev-vdW-DF2, 0.50 (55%) in r²SCAN+rVV10, 0.35 (39%) in optB88-vdW and 0.16 (18%) in RPBE. On average rev-vdW-DF2 put the 7 from the gas 0.56 eV (77%) too low, the 5 splittings on the surface 0.29 eV (31%) too low and the 3 recombinations 0.28 eV (22%) too high. In rev-vdW-DF2, 29 differences between them of over 0.2 eV (0.87 on average) were 58% off, and 86% had the right sign. So rev-vdW-DF2 missed our pass mark (0.2 eV and 25%, with differences under 50% off and 85% right in sign). RPBE met it. Trends between faces are barely tested. No measured case had a halogen, a precursor or a large ligand, or was on Mo or a silicide.", "A random 162 steps were searched again on PET-MAD alone, about three times as hard and from another seed. In rev-vdW-DF2 its top was over 0.1 eV lower (about 14% of a typical barrier) in 24, and that much higher in 11. Only 10 of the lower ones were converged saddles that lead to the products, and those were at most 0.5 eV lower.", "As a test of the program alone, VASP made r²SCAN+rVV10 single points on the same structures for 1099 steps of smaller fragments without spin. Its barriers differed from our DFT code's by a mean 0.004 eV (0.6% of their mean size), and by at most 0.03."], "outcome": "The top is a saddle that was converged on DFT's forces, with a negative curvature along its mode. DFT relaxations from its two sides gave the structures before and after it. Those could stop at 0.05 eV/Å, so either may be a shelf and no true minimum.", "top_above_the_reactants_eV": {"rev-vdW-DF2": 1.01, "r²SCAN+rVV10": 0.96, "optB88-vdW": 1.14, "RPBE": 1.14, "range": "0.18 eV, 17% of their mean size (0.18 eV without RPBE)"}, "reaction_energy_eV": {"rev-vdW-DF2": 0.01, "r²SCAN+rVV10": -0.12, "optB88-vdW": 0.14, "RPBE": 0.16, "range": "0.28 eV, 260% of their mean size (0.26 eV without RPBE)", "signs": "differ"}, "rates": {"about": "By transition-state theory, at kT/h over the highest in free energy of the top and the two sides, with no tunnelling, diffusion or count of equivalent paths. Where two fragments meet, a constant is per site, and is to be multiplied by both coverages. The adsorbate's atoms vibrate harmonically on a rigid slab, with imaginary modes and those under 50 cm⁻¹ raised to that, which understates the entropy of what is loosely bound.", "°C": [200, 300, 400], "forward": {"rev-vdW-DF2_zero_point_change_to_the_top_eV": -0.17, "rev-vdW-DF2_prefactor_over_the_top_at_300_°C_per_s": "9.7e+12", "log10_rate_constant_per_s": {"rev-vdW-DF2": [3.9, 5.6, 6.7], "r²SCAN+rVV10": [4.4, 6.0, 7.1], "optB88-vdW": [2.6, 4.4, 5.8], "RPBE": [2.6, 4.5, 5.8], "range": [1.8, 1.6, 1.3], "range_without_RPBE": [1.8, 1.6, 1.3]}}, "backward": {"rev-vdW-DF2_zero_point_change_to_the_top_eV": 0.0, "rev-vdW-DF2_prefactor_over_the_top_at_300_°C_per_s": "9.1e+12", "log10_rate_constant_per_s": {"rev-vdW-DF2": [2.3, 4.2, 5.5], "r²SCAN+rVV10": [1.4, 3.4, 4.9], "optB88-vdW": [2.3, 4.2, 5.5], "RPBE": [2.5, 4.4, 5.7], "range": [1.1, 1.0, 0.8], "range_without_RPBE": [0.9, 0.8, 0.6]}}}, "in_rev-vdW-DF2": {"apart": {"CCHCH2CHCCH2CH2CO*": "C to 3 Pt; C to 1 Pt (×3); C to 2 Pt", "CCHCH2CHCCHCH2CO*": "C to 3 Pt; C to 1 Pt (×4); C to 2 Pt", "H*": "H to 3 Pt"}, "along_the_path": {"before": {"eV_against_the_top_on_the_structures_mesh": -0.86, "parting_C10–H11_Å": 1.1, "bonded": "C to 3 Pt; C to 1 Pt (×3); C to 2 Pt"}, "top": {"eV_against_the_top_on_the_structures_mesh": 0.0, "parting_C10–H11_Å": 1.47, "bonded": "C to 3 Pt; C to 1 Pt (×4); C to 2 Pt; H to 1 Pt"}, "after": {"eV_against_the_top_on_the_structures_mesh": -0.89, "parting_C10–H11_Å": 3.62, "bonded": "C to 3 Pt; C to 1 Pt (×4); C to 2 Pt; H to 3 Pt"}}, "at_the_top": {"bonds_to_the_slab_Å": {"C1–Pt(s)": [1.97, 2.0, 2.13], "C2–Pt(s)": [2.18], "C7–Pt(s)": [2.09], "C9–Pt(s)": [2.04, 2.19], "C10–Pt(s)": [2.3], "H11–Pt(s)": [1.73], "C16–Pt(s)": [1.98]}, "own_bonds_Å": {"C1–C2": 1.41, "C2–C4": 1.51, "C4–C7": 1.53, "C7–C9": 1.47, "C9–C10": 1.47, "C10–C13": 1.52, "C13–C16": 1.53, "C16–O17": 1.21}, "bader_charge_e": -0.19, "bader_charges_e": {"C1": -0.24, "C2": -0.04, "C4": 0.06, "C7": -0.03, "C9": -0.14, "C10": -0.05, "C13": 0.04, "C16": 0.92, "O17": -1.06}, "work_function_eV": {"clean": 5.95, "with_it": 4.75}, "d_band_centre_of_the_bonded_atoms_when_clean_eV": -2.18, "largest_move_of_a_slab_atom_Å": 0.29, "wavenumbers_cm-1": "906i 64 115 140 211 220 296 318 339 345 383 419 440 463 477 506 560 593 607 699 737 828 850 852 894 922 981 990 1000 1046 1099 1147 1169 1178 1186 1244 1250 1320 1331 1364 1379 1403 1561 1664 2846 2928 2937 2967 2971 2982 3027", "structure_Å": "C1 0.00 0.00 1.17; C2 -0.55 0.92 2.09; H3 -1.46 0.62 2.63; C4 0.27 1.99 2.78; H5 0.58 1.60 3.77; H6 -0.37 2.86 2.97; C7 1.53 2.47 2.04; H8 2.00 3.29 2.61; C9 2.49 1.43 1.66; C10 3.80 1.35 2.32; H11 4.95 1.47 1.41; H12 3.98 2.21 2.98; C13 4.29 0.06 2.95; H14 3.69 -0.13 3.85; H15 5.34 0.17 3.27; C16 4.26 -1.22 2.12; O17 4.26 -2.29 2.68; Pt(s) -0.66 -1.53 0.12; Pt(s) -1.06 1.46 0.04; Pt(s) 1.77 0.14 0.25; Pt(s) 1.24 3.12 0.07; Pt(s) 3.93 1.98 0.10; Pt(s) 4.29 -1.03 0.14"}}, "run_times": ["a search for a fragment's poses with the learned potential PET-MAD (93 atoms): 785 s on 16 vCPUs (AMD EPYC).", "a search for a step's saddles with the learned potential PET-MAD (93 atoms): 1,634 s on 16 vCPUs (Intel Xeon).", "rev-vdW-DF2 search for a saddle and its ends in our DFT code, with the learned potential PET-MAD choosing the steps (93 atoms): 1,930 s on 16 vCPUs (Intel Xeon).", "rev-vdW-DF2 relaxation of a slab in our DFT code (76 atoms): 85 s on 16 vCPUs (Intel Xeon).", "rev-vdW-DF2 single point on a slab in our DFT code, with a search for lower electronic states, 3 runs (76 to 93 atoms): 26 to 482 s each on 16 vCPUs (AMD EPYC).", "r²SCAN+rVV10 single point on a slab in our DFT code, with a search for lower electronic states, 2 runs (76 to 93 atoms): 201 to 327 s each on 16 vCPUs (AMD EPYC).", "optB88-vdW single point on a slab in our DFT code, with a search for lower electronic states, 2 runs (76 to 93 atoms): 89 to 106 s each on 16 vCPUs (AMD EPYC).", "RPBE single point on a slab in our DFT code, with a search for lower electronic states, 2 runs (76 to 93 atoms): 57 to 88 s each on 16 vCPUs (AMD EPYC, Intel Xeon).", "searches for saddles and their ends with a learned potential, and not DFT (93 atoms): 22 s on one shared H100.", "rev-vdW-DF2 force constants of an adsorbate by finite differences in our DFT code, 3 runs (93 atoms): 732 to 1,021 s each on 16 vCPUs (AMD EPYC)."]}